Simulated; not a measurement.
{"material": "YSb on AlGaSb₂(001)", "family": "semiconductors under one contact", "design": {"semiconductor": "AlGaSb2", "face": "(001)", "contact": "YSb"}, "name": "YSb on AlGaSb₂(001)", "semiconductor": "AlGaSb2", "semiconductor_face": "(001)", "contact": "YSb", "contact_structure": "rock salt", "contact_space_group": "Fm-3m", "spin": "none, so any magnetic order is left out", "terminating_element": null, "segregated_element": null, "method": "Periodic cells of alternating semiconductor and contact, each with two interfaces and its own orientation of the contact, which takes the strain. The learned potential PET-MAD chose each cell's endings and arrangement. Our DFT code then relaxed all but the semiconductor's middle in r²SCAN (PAW, 480 eV). A barrier joins r²SCAN's Fermi level to the bulk's HSE06 band edges through the electrostatic potential in that middle, with spin–orbit coupling in the valence edge. It and the interface energy are means of the cell's two interfaces. The interface energy is against the bulk semiconductor and the strained contact, whose strain energy is the learned potential's, at the chemical potentials given, which are in the middle of any range that is left free, and against the pure element for any added atoms. That with no reservoir has each cell at the potentials that favour it least, of those that the two crystals allow with the difference between the two mixed elements held as given. A relaxation has settled once its forces are under 0.12 eV/Å and the next step promises under 0.03 eV, or once they are under 0.35 eV/Å and two steps have gained under 0.03 eV.", "check_against_measurements": {"summary": "The calculated electron barriers were compared with 84 published values, for cleanly laid metals and a few silicides on 16 semiconductors, and their difference between two semiconductors under one contact was 0.42 eV off (root mean square), or 0.38 eV without two partly finished cases. Diamond, SiC, GaN and ZnO were then set aside, as their barriers had been 0.6 to 1.2 eV off in separate checks of changing the contact, and on the other eleven it was 0.30 eV off, against 0.58 eV for predicting none, with barriers that were 0.16 eV too low on average, and nearly 0.4 eV on ZnS, ZnTe and CdTe. The difference between two contacts on one III–V crystal was worse than predicting none, and so was that between two nitrides or other such compounds on Si or Ge. On Ge, counting a later comparison, six of the seven contacts that were calculated under 0.35 eV measure 0.49 to 0.60. The ordered alloys, InAs, GaSb, AlSb, AlP, BP, BAs, BeTe, CdSe, the polar faces of CdS, compound contacts on any of these but Si and Ge, hole barriers, interface energies and the effect of changing the face are unchecked.", "properties": {"electron barrier": {"bar": "missed, with an error in a change of 0.42 eV, against a bar of 0.40 and 1.50 for predicting no change, once two partly finished cases are counted", "least_change_taken_as_resolved": "0.45 eV"}}, "failed": {"a barrier's change between two contacts on one III–V crystal": "an error in a change of 0.22 eV, against a bar of 0.40 and 0.17 for predicting no change", "a barrier's change between two nitrides or other such compounds on Si or Ge": "an error in a change of 0.36 eV, against a bar of 0.40 and 0.26 for predicting no change"}}, "notes": ["with one cell, the barrier is that of the arrangement found, and another search could give a different one", "every interface is clean and at 0 K; the search lets the outer 3 to 4 Å of each crystal mix, which for a reactive metal can take up most or all of the contact, as that may be only 11 Å thick", "the search is short and can miss the lowest arrangement, and the barriers have no image lowering or band bending", "the k-mesh is shifted to leave out the zone's centre, so states at a band's very edge aren't sampled; a negative barrier means that the Fermi level lies in the band, and its size is rough", "VASP supplied the band edges' small steps from the k-mesh to the true extrema, and the spin–orbit shift", "the two mixed elements' chemical potentials differ as the energies of formation of AlSb and GaSb do, or as nearly as the contact allows", "AlGaSb₂ is an ordered crystal, which stands for the alloy with equal parts", "a parent compound's calculated gap is 0.2 to 0.4 eV too narrow, so this crystal's is probably narrower than the real alloy's"], "caution": "Some of these results are doubtful; see the notes after them.", "electron_barrier_eV": 0.85, "hole_barrier_eV": -0.0, "hse06_band_gap_eV": 0.85, "interface_energy_J_per_m2": 0.51, "interface_energy_with_no_reservoir_J_per_m2": 0.51, "values_are": "means over the cells", "cells_without_a_result": 0, "barrier_standard_error_eV": 0.14, "barrier_standard_error_is": "from the 0.14 eV by which such a contact's cells usually scatter", "chemical_potentials_against_the_elements_eV": {"Al": -0.3, "Ga": -0.23, "Sb": -0.23, "Y": -2.61}, "cells": [{"contact_face": "(100)", "contact_strains_percent": [-0.7, -0.7], "area_angstrom2": 38.0, "formula": "Al8Ga8Sb26Y10", "electron_barrier_eV": 0.85, "hole_barrier_eV": -0.0, "interface_energy_J_per_m2": 0.51, "k_mesh": [4, 4, 1], "largest_force_eV_per_angstrom": 0.05, "relaxation_settled": true, "thickest_mixed_layer_angstrom": 0.0, "contact_atoms": 20, "contact_atoms_over_3.6_angstrom_from_the_semiconductors": 12, "structure_from_the_learned_potential": {"lattice_angstrom": [[4.358, 4.358, 0.0], [-4.358, 4.358, 0.0], [-2.169, 2.151, 40.175]], "species": ["Y", "Y", "Sb", "Sb", "Ga", "Sb", "Sb", "Al", "Al", "Sb", "Sb", "Ga", "Ga", "Sb", "Sb", "Al", "Al", "Sb", "Sb", "Ga", "Ga", "Sb", "Sb", "Al", "Al", "Sb", "Sb", "Ga", "Ga", "Sb", "Sb", "Al", "Al", "Sb", "Sb", "Ga", "Sb", "Sb", "Y", "Y", "Y", "Y", "Sb", "Sb", "Y", "Y", "Sb", "Sb", "Y", "Y", "Sb", "Sb"], "cartesian_positions_angstrom": [[-2.268, 4.369, -15.461], [2.266, 4.365, -15.46], [-0.0, 6.465, -15.325], [-0.004, 2.271, -15.33], [-0.002, 4.365, -13.296], [-2.445, 4.362, -12.318], [2.443, 4.36, -12.322], [-2.178, 6.541, -10.787], [2.18, 6.54, -10.788], [0.001, 2.199, -9.23], [0.001, 6.518, -9.23], [-0.001, -0.0, -7.716], [-0.001, 4.358, -7.687], [2.179, 4.358, -6.152], [-2.179, 4.358, -6.152], [2.179, 2.179, -4.608], [2.179, 6.537, -4.608], [0.0, 6.537, -3.064], [0.0, 2.179, -3.064], [0.0, 0.0, -1.532], [0.0, 4.358, -1.532], [2.179, 4.358, 0.0], [-2.179, 4.358, 0.0], [2.179, 2.179, 1.544], [2.179, 6.537, 1.544], [0.0, 6.537, 3.088], [0.0, 2.179, 3.088], [0.0, 0.0, 4.62], [0.0, 4.358, 4.62], [2.179, 4.358, 6.152], [-2.179, 4.358, 6.152], [2.176, 2.179, 7.709], [2.177, 6.537, 7.708], [-0.003, 2.439, 9.243], [-0.002, 6.272, 9.243], [0.003, 8.712, 10.226], [-2.263, 4.357, 12.257], [2.267, 4.355, 12.262], [0.005, 6.442, 12.383], [0.002, 2.269, 12.386], [2.236, 4.355, 15.428], [-2.23, 4.36, 15.424], [0.004, 6.489, 15.461], [-0.001, 2.226, 15.461], [0.0, 2.179, 18.55], [0.014, 6.524, 18.549], [-2.182, 4.36, 18.551], [2.192, 4.344, 18.554], [2.19, 4.294, 21.677], [-2.173, 4.403, 21.671], [0.054, 6.525, 21.641], [-0.041, 2.172, 21.641]]}, "structure_relaxed_in_r2scan": {"lattice_angstrom": [[4.358, 4.358, 0.0], [-4.358, 4.358, 0.0], [-2.168, 2.167, 40.217]], "species": ["Y", "Y", "Sb", "Sb", "Ga", "Sb", "Sb", "Al", "Al", "Sb", "Sb", "Ga", "Ga", "Sb", "Sb", "Al", "Al", "Sb", "Sb", "Ga", "Ga", "Sb", "Sb", "Al", "Al", "Sb", "Sb", "Ga", "Ga", "Sb", "Sb", "Al", "Al", "Sb", "Sb", "Ga", "Sb", "Sb", "Y", "Y", "Y", "Y", "Sb", "Sb", "Y", "Y", "Sb", "Sb", "Y", "Y", "Sb", "Sb"], "cartesian_positions_angstrom": [[-2.239, 4.365, -15.439], [2.237, 4.367, -15.44], [-0.002, 6.48, -15.34], [-0.0, 2.25, -15.339], [-0.001, 4.364, -13.238], [-2.419, 4.362, -12.305], [2.418, 4.361, -12.306], [-2.179, 6.54, -10.749], [2.179, 6.54, -10.749], [-0.0, 2.188, -9.205], [0.0, 6.532, -9.205], [-0.0, 0.001, -7.684], [0.0, 4.36, -7.672], [2.179, 4.358, -6.152], [-2.179, 4.358, -6.152], [2.179, 2.179, -4.608], [2.179, 6.537, -4.608], [0.0, 6.537, -3.064], [0.0, 2.179, -3.064], [0.0, 0.0, -1.532], [0.0, 4.358, -1.532], [2.179, 4.358, 0.0], [-2.179, 4.358, 0.0], [2.179, 2.179, 1.544], [2.179, 6.537, 1.544], [0.0, 6.537, 3.088], [0.0, 2.179, 3.088], [0.0, 0.0, 4.62], [0.0, 4.358, 4.62], [2.179, 4.358, 6.152], [-2.179, 4.358, 6.152], [2.181, 2.179, 7.69], [2.18, 6.537, 7.69], [0.002, 2.418, 9.241], [0.002, 6.295, 9.241], [0.003, 8.714, 10.17], [-2.236, 4.356, 12.263], [2.245, 4.356, 12.261], [0.004, 6.48, 12.371], [0.005, 2.232, 12.37], [2.207, 4.354, 15.437], [-2.194, 4.354, 15.44], [0.008, 6.508, 15.461], [0.006, 2.201, 15.46], [0.005, 2.176, 18.57], [0.01, 6.531, 18.571], [-2.175, 4.357, 18.568], [2.191, 4.348, 18.566], [2.188, 4.33, 21.696], [-2.17, 4.37, 21.699], [0.034, 6.529, 21.68], [-0.016, 2.172, 21.68]]}}], "notes_on_the_results": {"notes": ["along (001) this ordered alloy is a stack of pure planes, and the search tried only three of each face's four endings, so which parent compound's layer meets the contact, and a surplus of up to a plane, may come from that limit or from only a slight preference"]}, "run_times": ["structure search with the learned potential PET-MAD (52 atoms): 270 s on 16 vCPUs (AMD EPYC).", "r²SCAN relaxation in our DFT code (52 atoms): 50 s on 16 vCPUs (AMD EPYC).", "r²SCAN single point in our DFT code (52 atoms): 101 s on 16 vCPUs (AMD EPYC)."]}